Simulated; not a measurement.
{"formula": "Mg4In2Ga", "space_group": "Immm", "property": "optical response and colour of a metal", "method": {"name": "r²SCAN", "program": "dft", "known_error": "In our tests on 21 metals, its reflectance near 633 nm missed the measured one by 4 percentage points in the median, but by 19 to 28 in copper, TiN and AuAl₂, and in an earlier test by 38 in VN."}, "notes": ["The spectrum is that of independent particles, without local fields or spin–orbit coupling. The free electrons' damping isn't calculated, but taken as 0.1 eV. The transitions between bands are smeared by 0.1 eV, and their lifetimes, which would smooth peaks and dips, are left out.", "A reflectance is a flat surface's at normal incidence, and the colour is that of its mirror reflection in daylight. They and ε are means over polarisations. The film is free-standing and has that mean ε, and the sunlight is AM1.5G. The sphere is far smaller than the wavelength, and a value for a range is a mean over photon energy.", "The lowest plasmon is taken as the first energy at which ε₁ rises through zero with an ε₂ under 2, or under 5 if that zero is sharp. The strongest peak of energy loss can lie far higher. Over 8 eV ε₁ often grazes zero, so the plasmon can be many eV wide, and another zero could have counted. Its energy hasn't been tested against measurement."], "values": {"unscreened_plasma_energy_of_free_electrons_eV": 5.9, "least_unscreened_plasma_energy_over_polarisations_eV": 3.21, "polarisation_of_plasmon_and_onset": "along a", "lowest_plasmon_eV": 11.65, "interband_onset_eV": null, "reflectance_percent": {"450 nm": 83, "550 nm": 80, "633 nm": 79, "650 nm": 79}, "permittivity_at_633_nm": {"ε1": -29, "ε2": 35}, "interband_ε2": {"0.5 eV": 61, "0.75 eV": 79, "1 eV": 76, "1.25 eV": 54, "1.5 eV": 60, "2 eV": 33, "3 eV": 8.2, "5 eV": 1.2}, "plasmonic_quality_−ε1/ε2_at_633_nm": 0.83, "colour_CIELAB": {"L*": 92, "a*": 0, "b*": -2, "C*": 2}, "sunlight_absorbed_by_an_opaque_piece_percent": 21, "daylight_through_a_10_nm_film_percent": 11, "width_of_hyperbolic_range_eV": 0.0, "absorption_of_a_small_sphere_in_water_um2_per_um3": {"400 to 700 nm": 6.0, "700 to 1350 nm": 1.9}, "mean_interband_ε2_from_800_to_2500_nm": 67}, "structure": {"cell": {"a": 3.571, "b": 5.028, "c": 17.472}, "sites": [["Mg", "4i", 0, 0, 0.1252], ["Mg", "4i", 0, 0, 0.4149], ["In", "4j", 0.5, 0, 0.2714], ["Ga", "2b", 0, 0.5, 0.5]], "relaxed_in": "r²SCAN", "starting_structure": "a calculated one from the Alexandria database"}, "ground_state": {"method": "r²SCAN", "program": "dft", "energy_above_hull_meV_per_atom": 81, "magnetic_order": "none"}, "notes_on_the_results": {"notes": ["The free electrons' plasma energy is 5.90 eV (7.5 along a, 6.1 along b and 3.2 along c). The plasmon is given for light polarised along a, where the crystal conducts best. With the transitions between bands, the lowest plasmon lies at 11.65 eV, where that polarisation's ε₁ rises through zero and ε₂, with the free electrons' part, is 0.12.", "Up to 8 eV, the mean ε₂ of the transitions between bands has a local peak of 87 at 0.9 eV. For light polarised along a, the ε₂ of the transitions between bands is already over 1 at 0.3 eV, the lowest energy that is looked at, so no onset is given. A clear window, in which it stays under 1 just above the plasmon, is looked for only where the plasmon lies under 5 eV.", "At 633 nm, depending on the polarisation, it reflects 76% along a, 81% along b and 78% along c, a contrast of 5 points.", "The absorption of a small sphere of it in water has no strong, clear peak between 0.5 and 5 eV, but rises to 99 μm² per μm³ by 5 eV. The sphere's plasmon needs ε₁ near −3.5 and a small ε₂.", "From 0.36 eV to 1.54 eV, ε₁ is negative for one polarisation and positive for another. But to count as hyperbolic it has to be larger in size than ε₂ in both, and no such range is 0.05 eV wide. Within that stretch it comes nearest at 0.60 eV, where ε is −95 + 64i along a, −32 + 120i along b and 44 + 51i along c."]}, "run_times": {"this_property": ["r²SCAN single point with independent-particle optics (7 atoms, 400 k-points, 87 bands, k·p interpolation between the k-points): 85 s on 4 vCPUs (Intel Xeon)."]}}